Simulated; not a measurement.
{"fragment": "NH3", "formula": "H3N", "face": "RuAl(110)", "about": "Part of a network of reactions for the thermal atomic layer deposition of RuAl on itself. The slab was cut from the crystal at rev-vdW-DF2's lattice (a = 2.993 Å), and is 6.3 Å thick, with its lowest 50% of atoms held and Al and Ru outermost. In rev-vdW-DF2 its surface energy is 42% above that of the lowest face that was tried, (100), at chemical potentials midway between those of the film's equilibria with its two neighbouring solids. In rev-vdW-DF2's tests of this slab with Cl, CO and an adatom, a finer k-mesh than the energies' moved an energy of adsorption by up to 0.007 eV (0.4%), a wider cell (where the site was the same) by 0.01 eV (0.6%), and more held layers by 0.05 eV (2.7%), where the percentages are of those energies' mean size. The clean slab has no moment in rev-vdW-DF2, but r²SCAN+rVV10 has a magnetic state that is 1 meV an atom lower, which isn't used.", "method": "Plane-wave PAW DFT. rev-vdW-DF2 made the structures and vibrations, from starts that learned potentials proposed, and r²SCAN+rVV10, optB88-vdW and RPBE are single points on those structures. optB88-vdW is close kin to rev-vdW-DF2, so their agreement shows little, and RPBE has no dispersion, so it binds large fragments too weakly. A star marks what is adsorbed. Each fragment is alone in its cell on a clean face, where a film that grows is crowded and rough. Energies are electronic, with no zero-point energy unless they say so. The slab is Al32Ru32, with its lowest 32 atoms held, in a cell of 1.01 nm² by 22.5 Å, with a dipole correction. Its k-mesh is 2×2 shifted for structures and 3×3 for energies, which are extrapolated from a Gaussian smearing of 0.2 eV. Each energy had a search for lower electronic states. rev-vdW-DF2's also tested for a magnet, and the other methods have spin only where it found one. Free molecules and solids were relaxed in rev-vdW-DF2 too, in cells and meshes of their own, and each method has one cutoff for them and the slab. Atoms count as bonded within 1.22 times the sum of their covalent radii plus 0.1 Å, and hollows of different stacking aren't told apart. Wavenumbers are with the slab held still, so by the reduced mass the stretch of a bond to one of its atoms is too low, by up to about half where that atom is much the lighter.", "search": "The learned potential PET-MAD relaxed 32 starts, which were made by docking it at random sites. It then tried 16 changes to the lowest. Another learned potential relaxed 96 more starts. DFT relaxed 2 of the proposed structures.", "known_errors": ["Against 9 binding energies of H, O and small molecules on Ru, Rh and Ir, derived from measurements, the mean absolute error was 0.33 eV (29% of the mean size) in rev-vdW-DF2, 0.49 (43%) in r²SCAN+rVV10, 0.33 (29%) in optB88-vdW and 0.29 (25%) in RPBE. In rev-vdW-DF2, all of them were too strong. RPBE's error is mostly that of NH₃ and two alkanes, which it binds too weakly or not at all. In rev-vdW-DF2, 7 differences between them of over 0.2 eV (0.61 on average) were 25% off, and 100% had the right sign. So rev-vdW-DF2 missed our pass mark (0.2 eV and 25%, with differences under 50% off and 85% right in sign). Trends between faces are barely tested. No measured case had a halogen, a precursor or a large ligand, or was on Mo or a compound.", "A random 75 early fragments were searched again, about three times as hard and from another seed. In rev-vdW-DF2 that found a state over 0.1 eV lower (3% of a mean formation energy) in 6 of them, by at most 0.8 eV. The larger ones among them had had about 50 to 65 starts on PET-MAD, where later ones have 112."], "adsorption_energy_eV": {"reaction": "NH3(g) → NH3*", "rev-vdW-DF2": -1.07, "r²SCAN+rVV10": -1.17, "optB88-vdW": -1.05, "RPBE": -0.62, "range": "0.55 eV, 56% of their mean size (0.12 eV without RPBE)", "signs": "agree"}, "desorption": {"about": "Whole, by detailed balance with an ideal gas, assuming that every collision sticks with no barrier, on 15 sites a nm². It may react sooner. The adsorbate's atoms vibrate harmonically on a rigid slab, with imaginary modes and those under 50 cm⁻¹ raised to that, which understates the entropy of what is loosely bound.", "°C": [200, 300, 400], "rev-vdW-DF2_zero_point_change_on_adsorbing_eV": 0.11, "free_energy_of_adsorption_at_10_Pa_eV": {"rev-vdW-DF2": [0.05, 0.27, 0.48], "r²SCAN+rVV10": [-0.05, 0.16, 0.37], "optB88-vdW": [0.07, 0.28, 0.49], "RPBE": [0.5, 0.71, 0.92]}, "log10_rate_constant_per_s": {"rev-vdW-DF2": [4.8, 6.6, 7.8], "r²SCAN+rVV10": [3.7, 5.6, 7.0], "optB88-vdW": [5.0, 6.7, 7.9], "RPBE": [9.6, 10.5, 11.1], "range": [5.9, 4.9, 4.1], "range_without_RPBE": [1.3, 1.1, 0.9]}}, "in_rev-vdW-DF2": {"bonded": "N to 1 Ru", "bonds_to_the_slab_Å": {"N1–Ru(s)": [2.24]}, "own_bonds_Å": {"N1–H2": 1.02, "N1–H3": 1.02, "N1–H4": 1.02}, "bader_charge_e": 0.12, "bader_charges_e": {"N1": -1.01, "H2": 0.38, "H3": 0.38, "H4": 0.38}, "work_function_eV": {"clean": 4.91, "with_it": 4.06}, "d_band_centre_of_the_bonded_atoms_when_clean_eV": -0.83, "largest_move_of_a_slab_atom_Å": 0.14, "wavenumbers_cm-1": "52 96 115 319 565 569 1145 1592 1598 3347 3457 3462", "poses_and_their_eV_above_it_on_the_structures_mesh": [["N to 1 Ru", 0.0], ["N to 1 Al", 0.45]], "structure_Å": "N1 0.00 0.00 2.35; H2 -0.73 -0.63 2.70; H3 -0.17 0.93 2.74; H4 0.90 -0.33 2.72; Ru(s) 0.00 0.02 0.11"}, "run_times": ["a search for a fragment's poses with the learned potential PET-MAD (68 atoms): 84 s on 16 vCPUs (Intel Xeon).", "relaxations with a learned potential, and not DFT (68 atoms): 5 s on one shared H100.", "rev-vdW-DF2 relaxation of a slab, 3 runs (64 to 68 atoms): 22 to 158 s each on 16 vCPUs (AMD EPYC).", "rev-vdW-DF2 single point on a slab, with a search for lower electronic states, 3 runs (64 to 68 atoms): 40 to 566 s each on 16 vCPUs (AMD EPYC, Intel Xeon).", "r²SCAN+rVV10 single point on a slab, with a search for lower electronic states, 2 runs (64 to 68 atoms): 60 to 87 s each on 16 vCPUs (AMD EPYC).", "optB88-vdW single point on a slab, with a search for lower electronic states, 2 runs (64 to 68 atoms): 50 to 61 s each on 16 vCPUs (Intel Xeon).", "RPBE single point on a slab, with a search for lower electronic states, 2 runs (64 to 68 atoms): 22 to 23 s each on 16 vCPUs (AMD EPYC, Intel Xeon).", "rev-vdW-DF2 force constants of an adsorbate by finite differences in the DFT code (68 atoms): 216 s on 16 vCPUs (AMD EPYC)."]}